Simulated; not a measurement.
{"material": "amorphous Zn₅₆In₂₄Si₂₀ oxide", "family": "amorphous oxide semiconductors", "design": {"base": "Zn", "second": "Si", "second_percent": 20, "third": "In", "third_percent": 24, "fourth": null, "fourth_percent": 0}, "nominal_atomic_percent": {"In": 10.34, "O": 56.9, "Si": 8.62, "Zn": 24.14}, "method": "The learned potential PET-MAD-S 1.6 cooled 6 melts of about 98 atoms (starting temperature 3500 to 3900 K) at 76 to 85 K/ps, with its pressure corrected to DFT's, to 45% of their starting temperature, and then to 300 K in a few ps. r²SCAN+rVV10 then relaxed each glass's atoms and volume at 0 K. Springs kept the hot anions from pairing. So fast a quench leaves more disorder than a real glass has, and the composition may really crystallise or unmix. VASP then calculated the cells in r²SCAN+rVV10 at one k-point, without spin. A cell counts as relaxed if no force is over 0.15 eV/Å. A learned potential proposes how the ions follow a strain or a field, and directions in which it slides are pinned. That can leave one cell's modulus a fifth too high. The moduli are Voigt's averages, an upper bound. Neighbours are counted within 1.32 times the cation's usual distance to its three nearest anions, and their means are over the cations. The mean bond length averages each kind of bond's median. The formation energy is from the elements' crystals and molecules, whose runs had their own cutoff and k-meshes, with no correction. The electrons' responses are plain r²SCAN's. ε∞ is from our DFT code, by perturbation theory on a 3×3×3 mesh, with the cells as VASP had relaxed them. The ions' part of κ is VASP's, with Born charges from a finite field at one k-point. The spectrum is VASP's, of independent electrons on a 3×3×3 mesh, with the empty bands raised by HSE06's shift. Tauc's line is fitted where α is 30,000 to 200,000 per cm, and no gap is given where it ends well below the cells' lowest transitions. The index is at 633 nm, from our DFT code's ε∞, with that spectrum's dispersion.", "check_against_measurements": {"summary": "Against measurements on dense films and bulk glasses of oxides and oxynitrides, this method's mean error, and its root-mean-square error in a change, were: density 1% low and 5% (45 cases); Young's modulus 18% low and 21% (29 cases); index 1% high and 3% (34 cases); dielectric constant κ 3% low and 37% (76 cases); Tauc gap 13% low and 23% (31 cases, and 1 with no value). Over amorphous materials of all sorts, they were 1% high and 2% for 50 bond lengths, and 1% high and 13% for 53 coordination numbers. No formation energy or thermal conductivity was compared. Those cases had ε∞ from VASP's finite field at one k-point, so the index and κ with our DFT code's ε∞ haven't been compared with measurements.", "properties": {"density": {"bar": "met", "least_change_taken_as_resolved": "12%"}, "Young's modulus": {"bar": "missed, with an error in a change of 21% (23% among films), against a bar of 11% and 64% for predicting no change", "least_change_taken_as_resolved": "26%"}, "refractive index": {"bar": "missed, with an error in a change of 4.1% among films, against a bar of 3.5% and 19% for predicting no change", "least_change_taken_as_resolved": "7%"}, "dielectric constant κ": {"bar": "missed, with an error in a change of 37% (45% among films), against a bar of 15% and 90% for predicting no change", "least_change_taken_as_resolved": "57%"}, "mean bond length": {"bar": "missed, with an error in a change of 2.7% among films, against a bar of 2% and 22% for predicting no change", "least_change_taken_as_resolved": "4%"}, "mean coordination number": {"bar": "missed, with an error in a change of 13% (15% among films), against a bar of 10% and 69% for predicting no change", "least_change_taken_as_resolved": "17%"}}}, "density_g_per_cm3": {"mean": 5.193, "standard_error": 0.04, "cells": 6}, "youngs_modulus_gpa": {"mean": 85.687, "standard_error": 3.87, "cells": 6}, "refractive_index": {"mean": 1.952, "standard_error": 0.013, "cells": 4}, "static_dielectric_constant": {"mean": 12.691, "standard_error": 0.299, "cells": 4}, "mean_coordination": {"mean": 4.486, "standard_error": 0.047, "cells": 6}, "mean_bond_length_angstrom": {"mean": 1.968, "standard_error": 0.004, "cells": 6}, "formation_energy_ev_per_atom": {"mean": -1.971, "standard_error": 0.008, "cells": 6}, "reuss_lower_bound_on_youngs_modulus_gpa": 75.279, "neighbours": {"In": {"O": {"number": 5.367, "median_distance_angstrom": 2.143}}, "O": {"In": {"number": 0.964, "median_distance_angstrom": 2.143}, "Si": {"number": 0.614, "median_distance_angstrom": 1.635}, "Zn": {"number": 1.82, "median_distance_angstrom": 1.988}}, "Si": {"O": {"number": 4.02, "median_distance_angstrom": 1.635}}, "Zn": {"O": {"number": 4.282, "median_distance_angstrom": 1.988}}}, "notes_on_the_results": {"remarks": ["HSE06's highest filled and lowest empty levels at Γ, which may be a defect's, lie 2.97, 2.82, 2.68, 2.76 eV apart in the cells. It puts the six levels on each side of the gap 1.24 eV further apart, on average, than r²SCAN does.", "No Tauc gap is given, since the fitted line ends below the cells' lowest transitions.", "The cells' own indices are 1.944, 1.971, 1.918, 1.973, and those cells' mean density is 5.238 g/cm³."]}, "run_times": ["r²SCAN response to a field in our DFT code, 4 runs (95 to 100 atoms): 24 to 33 s each on one H100."]}